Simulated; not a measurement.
{"formula": "YAu6Si2", "space_group": "P4/mmm", "property": "Mössbauer parameters", "of": {"nucleus": "197Au"}, "method": {"name": "r²SCAN", "program": "dft", "known_error": "Those of linear gold(I) were 11 to 38% too small, and those of square-planar gold(III) up to 1.9 mm/s off, most of all where the measured one is near zero."}, "notes": ["Spin–orbit coupling is left out, which can move the gradients at and beside Au. In our tests it moved some heavy elements' by next to nothing, and Bi's in Bi₂Se₃ by over half."], "values": {"sites": {"Au1": {"isomer_shift_mm_per_s": null, "quadrupole_splitting_mm_per_s": 0.32, "Vzz_1e21_V_per_m2": 2.99, "asymmetry": 0, "Vzz_axis": "along c"}, "Au2": {"isomer_shift_mm_per_s": null, "quadrupole_splitting_mm_per_s": 0.63, "Vzz_1e21_V_per_m2": 5.92, "asymmetry": 0, "Vzz_axis": "along c (towards a neighbouring Si)"}, "Au3": {"isomer_shift_mm_per_s": null, "quadrupole_splitting_mm_per_s": 0.68, "Vzz_1e21_V_per_m2": 6.42, "asymmetry": 0.17, "Vzz_axis": "at right angles to c"}}}, "structure": {"cell": {"a": 4.301, "c": 8.779}, "sites": [["Y", "1a", 0, 0, 0], ["Au", "1b", 0, 0, 0.5], ["Au", "1d", 0.5, 0.5, 0.5], ["Au", "4i", 0, 0.5, 0.27], ["Si", "2h", 0.5, 0.5, 0.1312]], "relaxed_in": "r²SCAN", "starting_structure": "a calculated one from the Alexandria database"}, "ground_state": {"method": "r²SCAN", "program": "dft", "energy_above_hull_meV_per_atom": 10, "magnetic_order": "none"}, "notes_on_the_results": {"notes": ["The parameters are for atoms at rest. Velocities are for the γ ray of 77.3 keV. The splitting has the sign of eQVzz, for the ground level's tabulated quadrupole moment Q of +547 mb (Stone, IAEA, INDC(NDS)-0833, 2021). A site's number counts its element's sites in the structure's order.", "At Au1 the isomer shift comes out as −0.73 mm/s.", "At Au2 the isomer shift comes out as −0.25 mm/s.", "At Au3 the isomer shift comes out as +1.72 mm/s.", "By Löwdin's projections in the DFT code, Au1's d orbitals hold 9.81 electrons, and dxy + dx²−y² − (dxz + dyz)/2 − dz² is +0.01, with z along the axis of Vzz; Au2's d orbitals hold 9.76 electrons, and dxy + dx²−y² − (dxz + dyz)/2 − dz² is +0.02, with z along the axis of Vzz; Au3's d orbitals hold 9.65 electrons, and dxy + dx²−y² − (dxz + dyz)/2 − dz² is −0.08, with z along the axis of Vzz. These counts move charge from anions to cations, so they compare only between sites with like neighbours, and to about 0.03 electron. A positive imbalance makes Vzz more positive, but uneven p orbitals, which aren't counted, often outweigh it.", "The isomer shift is against a source in Pt, from the density at the nucleus by a straight line that is fitted to the measured shifts of 12 sites. It misses those by nearly a fifth of their range, so the shift isn't given as a value."]}, "run_times": {"this_property": ["r²SCAN single point with electric field gradients (9 atoms, 2,352 k-points): 28 s on 4 vCPUs (AMD EPYC).", "r²SCAN single point with electric field gradients on a coarser k-mesh as a check (9 atoms, 1,152 k-points): 47 s on 4 vCPUs (Intel Xeon).", "r²SCAN single point (9 atoms, 512 k-points): 22 s on 4 vCPUs (AMD EPYC).", "Together these used 6.5 vCPU-minutes."]}}